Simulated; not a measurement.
{"formula": "Au6Ga2Ge", "space_group": "C2/m", "property": "electric field gradients and quadrupole couplings", "method": {"name": "r²SCAN", "program": "dft", "known_error": "These runs use's own PAW data, which differ from the ground state's."}, "notes": ["The gradients are for atoms at rest. Vzz is the tensor's principal value of largest size. A coupling is the size of eQVzz/h, for the isotope's tabulated quadrupole moment Q (Stone, IAEA, INDC(NDS)-0833, 2021). A site's number counts its element's sites in the structure's order.", "Spin–orbit coupling is left out, which can move the gradients at and beside Au. In our tests it moved some heavy elements' by next to nothing, and Bi's in Bi₂Se₃ by over half."], "caution": "Some of these results are doubtful; see the notes after them.", "structure": {"cell": {"a": 12.096, "b": 4.56, "c": 7.621, "beta": 128.59}, "sites": [["Au", "4i", 0.1704, 0, 0.8471], ["Au", "4i", 0.2942, 0, 0.3376], ["Au", "4i", 0.4843, 0, 0.1772], ["Ga", "4i", 0.1258, 0, 0.4566], ["Ge", "2a", 0, 0, 0]], "relaxed_in": "r²SCAN", "starting_structure": "a calculated one from the Alexandria database"}, "values": {"sites": {"Au1": {"Vzz_1e21_V_per_m2": -7.33, "asymmetry": 1.0, "isotope": "197Au", "quadrupole_coupling_size_MHz": 97.0, "highest_NQR_line_MHz": 56.0}, "Au2": {"Vzz_1e21_V_per_m2": 9.65, "asymmetry": 0.65, "Vzz_axis": "at 80° to its shortest bond (to Ga)", "isotope": "197Au", "quadrupole_coupling_size_MHz": 128, "highest_NQR_line_MHz": 68.2}, "Au3": {"Vzz_1e21_V_per_m2": 3.34, "asymmetry": 0.26, "Vzz_axis": "towards a neighbouring Au", "isotope": "197Au", "quadrupole_coupling_size_MHz": 44.2, "highest_NQR_line_MHz": 22.3}, "Ga": {"Vzz_1e21_V_per_m2": 6.38, "asymmetry": 0.17, "isotope": "69Ga", "quadrupole_coupling_size_MHz": 26.4, "highest_NQR_line_MHz": 13.2}, "Ge": {"Vzz_1e21_V_per_m2": -5.56, "asymmetry": 0.54, "isotope": "73Ge", "quadrupole_coupling_size_MHz": 26.4, "highest_NQR_line_MHz": 4.29}}}, "ground_state": {"method": "r²SCAN", "program": "dft", "energy_above_hull_meV_per_atom": 90, "magnetic_order": "none"}, "notes_on_the_results": {"notes": ["By Löwdin's projections in the DFT code, Au1's d orbitals hold 9.70 electrons, and dxy + dx²−y² − (dxz + dyz)/2 − dz² is −0.03, with z along the axis of Vzz; Au2's d orbitals hold 9.65 electrons, and dxy + dx²−y² − (dxz + dyz)/2 − dz² is −0.03, with z along the axis of Vzz; Au3's d orbitals hold 9.69 electrons, and dxy + dx²−y² − (dxz + dyz)/2 − dz² is −0.08, with z along the axis of Vzz. These counts move charge from anions to cations, so they compare only between sites with like neighbours, and to about 0.03 electron. A positive imbalance makes Vzz more positive, but uneven p orbitals, which aren't counted, often outweigh it.", "The gradient at Au1, Au2 and Au3 is less sure than the known error says. Those of linear gold(I) were 11 to 38% too small, and those of square-planar gold(III) up to 1.9 mm/s off, most of all where the measured one is near zero.", "At Ga and Ge, a coarser mesh of k-points may change the gradient by up to a quarter, or by 0.04 × 10²¹ V/m² where it is small.", "Where the asymmetry is near 1, Vzz's sign and axis say little.", "The remaining notes are on the crystal's structure and ground state.", "Started from a learned potential's guess instead, DFT relaxes the crystal into another form, with space group C2/m and 18.10 Å³ per atom, which is 14 meV per atom lower, and which the energy above the hull doesn't count."]}, "run_times": {"this_property": ["r²SCAN single point with electric field gradients (9 atoms, 2,592 k-points): 88 s on 16 vCPUs (Intel Xeon).", "r²SCAN single point with electric field gradients on a coarser k-mesh as a check (9 atoms, 1,176 k-points): 48 s on 4 vCPUs (Intel Xeon).", "r²SCAN single point (9 atoms, 576 k-points): 18 s on 16 vCPUs (AMD EPYC).", "Together these used 31 vCPU-minutes."]}}